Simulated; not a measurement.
{"formula": "USn2Se4", "space_group": "Pbam", "property": "refractive index and optical absorption", "method": {"name": "r²SCAN+rVV10 by independent particles, moved to HSE06's gap, without excitons, local fields, phonons or spin–orbit coupling", "program": "dft", "known_error": "We have no test on magnets, and in our tests on 54 other crystals with direct gaps over 1.2 eV, it missed the refractive index measured below the gap by 3% on average."}, "notes": ["Spin–orbit coupling, which is left out, splits a partly filled f shell, and may change the gap and this spectrum markedly.", "The onsets share the error of HSE06's gap. We have no test on such magnets, and in our tests on four magnetic dioxides of actinides HSE06 missed the measured gap by 0.3 eV on average.", "The remaining notes are on the crystal's structure and ground state.", "A partly filled 5f shell has several states in r²SCAN, and a calculation can end in one that is up to 0.1 eV per atom above the lowest, with another gap and another ranking of the magnetic orders.", "The ground state's moments on uranium are the spins alone, without the orbital moments that spin–orbit coupling brings. The real moments on uranium, and their order, may be quite different, or they may vanish.", "r²SCAN puts the filled 5f levels of uranium too high and the empty ones too low, so the real gap may be much wider than r²SCAN's.", "With spin–orbit coupling a gap in r²SCAN+rVV10 is usually too narrow, so it needn't be nearer the real one than the gap without.", "r²SCAN+rVV10 can choose the wrong magnetic order, or give one to a crystal that really has none."], "caution": "Some of these results are doubtful; see the notes after them.", "structure": {"cell": {"a": 7.88, "b": 13.058, "c": 4.151}, "sites": [["U", "2a", 0, 0, 0], ["Sn", "4h", 0.1575, 0.3418, 0.5], ["Se", "4g", 0.1193, 0.7965, 0], ["Se", "4h", 0.2389, 0.0421, 0.5]], "relaxed_in": "r²SCAN+rVV10", "starting_structure": "a calculated one from the Alexandria database"}, "values": {"refractive_index_at_long_wavelengths": 2.86, "electronic_permittivity": 8.17, "refractive_index_at_589_nm": 3.25, "refractive_index_at_589_nm_by_polarisation": {"along a": 3.31, "along b": 3.01, "along c": 3.42}, "birefringence_at_long_wavelengths": 0.191, "birefringence_at_589_nm": 0.403, "abbe_number": null, "onset_of_direct_absorption_at_1_per_μm_eV": 1.77, "onset_above_band_gap_eV": 0.2, "onset_of_direct_absorption_at_10_per_μm_eV": 2.57, "direct_absorption_at_589_nm_per_μm": 2.9, "efficiency_of_an_ideal_solar_cell_0.5_μm_thick_by_direct_absorption_percent": 23.7}, "ground_state": {"method": "r²SCAN+rVV10", "program": "dft", "energy_above_hull_meV_per_atom": 39, "magnetic_order": "ferromagnetic", "kind_of_order_is_decided_in_this_method": false}, "notes_on_the_results": {"notes": ["Every transition is moved up by 0.78 eV, which makes the least direct gap 1.57 eV, as in HSE06. That is also its band gap.", "The transition across r²SCAN+rVV10's least direct gap, at Γ, is forbidden or nearly so: its Kane energy 2|p|²/m is under 0.01 eV. The first transition at that point whose mean Kane energy is 1 eV or more lies 0.93 eV higher.", "Some polarisation reaches 1 per μm at 1.74 eV, and at 1.88 eV all of them do, a spread of 0.14 eV. By axis, it is first reached at 1.88 eV along a, 1.82 eV along b and 1.74 eV along c.", "Up to 9 eV, the mean ε₂, smoothed by 0.1 eV, has peaks of 14 at 5.1 eV and 5.2 at 8.3 eV.", "Light of 589 nm lies above the direct gap, so the index there is the real part of a complex one, which we haven't tested and which can change fast with the wavelength. The mean index rises by 0.2113 from 656 to 486 nm, for an Abbe number of 10.6, which doesn't count, since the crystal absorbs at or near those wavelengths.", "Sunlight (AM1.5G) offers 26.4 mA/cm² above the band gap of 1.57 eV, of which a film 500 nm thick on a mirror, with no reflection at its front, absorbs 20.3. With only the radiative loss of a perfect absorber with that gap, a film's efficiency would be 23.7%.", "In a magnet one shift for all transitions is crude, and those within an ion's own shell, which colour many such crystals, are missing. Local fields would lower the index and the absorption most for light polarised perpendicular to its chains. With uranium, spin–orbit coupling could lower the edge by anything from almost nothing to about 1.2 eV, and no value from this spectrum is corrected for that. If p, d or f levels of uranium form a band edge, spin–orbit coupling mixes them, which can brighten a weak or forbidden transition, though not one that parity forbids, and can shrink the spread between polarisations. r²SCAN+rVV10 misplaces the f levels of uranium, so the transitions from or to them are unreliable.", "The remaining notes are on the crystal's structure and ground state.", "The magnetic order is undecided, since the lowest states are too close to rank with confidence.", "The magnetic order is in doubt, since the runs that ranked the orders may have filled the orbitals differently."]}, "run_times": {"this_property": ["HSE06 single point with band energies, 2 runs (14 atoms, 20 k-points, bands at 7 k-points, spin-polarised): 12 to 28 min each on 16 vCPUs (Intel Xeon).", "PBEsol+U single point, 2 runs (14 atoms, 6 k-points, spin-polarised): 20 to 64 s each on 4 vCPUs (Intel Xeon).", "PBEsol+U search for the lowest filling of the orbitals (14 atoms, 6 k-points, spin-polarised, light settings): 5.5 min on 4 vCPUs (Intel Xeon).", "r²SCAN+rVV10 single point with independent-particle optics, 2 runs (14 atoms, 210 k-points, spin-polarised): 3.6 min (1 k-point for the optics, 47 empty bands) and 20 min (99 empty bands, k·p interpolation between the k-points) on 16 vCPUs (Intel Xeon).", "Together these used 18 vCPU-hours."]}}